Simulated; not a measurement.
{"formula": "Mg5Pt", "space_group": "P-62m", "property": "electric field gradients and quadrupole couplings", "method": {"name": "r²SCAN", "program": "dft", "known_error": "In our tests on 74 crystals, 83 quadrupole couplings of various elements lay typically 10% from the measured ones, and within 25% four times in five, though small ones can be far off."}, "notes": ["Spin–orbit coupling is left out, which can move the gradients at and beside Pt. In our tests it moved some heavy elements' by next to nothing, and Bi's in Bi₂Se₃ by over half."], "caution": "Some of these results are doubtful; see the notes after them.", "values": {"sites": null}, "structure": {"cell": {"a": 5.243, "c": 4.76}, "sites": [["Mg", "2c", "1/3", "2/3", 0], ["Mg", "3g", 0.3105, 0, 0.5], ["Pt", "1a", 0, 0, 0]], "relaxed_in": "r²SCAN", "starting_structure": "a calculated one from the Alexandria database"}, "ground_state": {"method": "r²SCAN", "program": "dft", "energy_above_hull_meV_per_atom": 83, "magnetic_order": "none"}, "notes_on_the_results": {"notes": ["The gradients are for atoms at rest. Vzz is the tensor's principal value of largest size, in 10²¹ V/m², and η its asymmetry. A site's number counts its element's sites in the structure's order. None is given as a value, since a gradient at Pt didn't settle.", "The gradient at Pt didn't settle, since its Vzz of about −1.79 changes by 0.84 on a coarser mesh of k-points.", "Vzz at other sites: Mg1 +0.32, Mg2 −0.55.", "At another element's site that isn't called unsure, a coarser mesh of k-points may change the gradient by up to a quarter, or by 0.04 × 10²¹ V/m² where it is small."]}, "run_times": {"this_property": ["r²SCAN single point with electric field gradients (6 atoms, 4,352 k-points, 800 eV cutoff): 19 s on 16 vCPUs (AMD EPYC).", "r²SCAN single point with electric field gradients (6 atoms, 2,016 k-points, 800 eV cutoff): 51 s on 4 vCPUs (AMD EPYC).", "Together these used 8.5 vCPU-minutes."]}}